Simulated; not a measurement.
{"formula": "Ba6N2Te3", "space_group": "R-3c", "property": "relaxed structure and formation energy", "method": {"name": "r²SCAN+rVV10", "program": "dft", "known_error": "On compounds with a large volume per atom in our tests, it missed measured formation enthalpies by 0.06 eV per atom and volumes by 1.7% on average. Its competing phases and elements may have used any of our builds. Put on one zero, their energies agreed within 0.13 meV per atom in nine of ten, but about one magnetic run in fifty ended in another state."}, "notes": ["A learned potential took the relaxation's first steps, and DFT finished it. No distortion of lower symmetry was looked for, except any that an order of spins or orbitals brings, so the crystal may be unstable against one.", "The values with spin–orbit coupling rest on a further run, with no atom moved. All the others leave it out.", "The hull is built from a list of measured and predicted phases of these elements, in the same method. Most of those were relaxed by a learned potential and then loosely by DFT, which in a few left the potential's cell as it was.", "A label such as N1 counts that element's sites, in the structure's order.", "The formation energy is relative to bcc Ba, N₂ molecules and trigonal Te.", "Our list of phases has no other structure of this formula, so none was compared.", "The gap in r²SCAN+rVV10 is typically 20 to 30% too narrow, by our tests."], "values": {"formation_energy_eV_per_atom": -1.518, "energy_above_hull_meV_per_atom": 0, "cohesive_energy_eV_per_atom": 4.29, "band_gap_eV": 1.84, "gap_is_direct": false, "least_direct_gap_eV": 1.87, "density_g_per_cm3": 5.52, "volume_Å3_per_atom": 33.77, "magnetic_order": "none", "formation_energy_with_spin_orbit_eV_per_atom": -1.515, "band_gap_with_spin_orbit_eV": 1.78, "least_direct_gap_with_spin_orbit_eV": 1.81, "dimensions_of_bonding": 3, "is_polar": false, "nearest_neighbours_Å": {"Ba–N": 2.71, "Ba–Te": 3.58}, "neighbours": {"Ba": "2 N at 2.71 and 2.78 Å (82° apart), 4 Te at 3.58 to 3.69 Å and 2 Ba at 3.58 Å [BaN₂Te₄ octahedron, angles 81 to 108°]", "N1": "6 Ba at 2.78 Å", "N2": "6 Ba at 2.71 Å", "Te": "8 Ba at 3.58 to 3.69 Å"}, "lowest_mixture_of_other_formulas": [{"formula": "BaTe", "space_group": "Fm-3m", "share_of_atoms": 0.545, "formation_energy_eV_per_atom": -2.114, "structure_is_from": "the Materials Project"}, {"formula": "Ba12N7", "space_group": "P2/m", "share_of_atoms": 0.406, "formation_energy_eV_per_atom": -0.672, "structure_is_from": "our own calculations"}, {"formula": "BaN2", "space_group": "C2/c", "share_of_atoms": 0.048, "formation_energy_eV_per_atom": -0.758, "structure_is_from": "the Materials Project"}], "energy_above_that_mixture_meV_per_atom": -56}, "structure": {"cell": {"a": 13.337, "c": 14.47}, "sites": [["Ba", "36f", 0.0311, 0.1681, 0.3788], ["N", "6a", 0, 0, 0.25], ["N", "6b", 0, 0, 0], ["Te", "18e", 0.3894, 0, 0.25]], "relaxed_in": "r²SCAN+rVV10", "before_relaxation": {"source": "a guess, made by putting other elements into another crystal's structure, and relaxing or resizing it with learned potentials", "space_group": "R-3c", "cell": {"a": 13.365, "c": 14.586}, "sites": [["Ba", "36f", 0.0282, 0.1671, 0.3792], ["N", "6a", 0, 0, 0.25], ["N", "6b", 0, 0, 0], ["Te", "18e", 0.3861, 0, 0.25]]}}, "notes_on_the_results": {"notes": ["Through its 2 N and 4 Te, Ba shares faces with 5 Ba, edges with 4 Ba, and corners with 15 Ba (Ba–N/Te–Ba 115 to 180°).", "The relaxed crystal is itself among the listed phases, one built by analogy with a form of Ca₆N₂Te₃.", "No moments survive from a start with parallel spins.", "The band gap is indirect, from Γ to the zone-boundary point k = (0.5, 0.5, 0). The least direct gap lies at Γ. Here k is in the reciprocal axes of the conventional cell."]}, "run_times": {"relaxation_and_ground_state": ["The learned potential PET-MAD, first guess at the structure, which DFT may not use (22 atoms): 14 s on 4 vCPUs (AMD EPYC).", "r²SCAN+rVV10 single point, 2 runs (22 atoms): 11 s (54 k-points) and 12 s (3×3×3 k-mesh, spin-polarised) on 16 vCPUs (AMD EPYC).", "r²SCAN+rVV10 single point (22 atoms, 3×3×3 k-mesh): 12 s on 4 vCPUs (AMD EPYC).", "r²SCAN+rVV10 relaxation (22 atoms, 3×3×3 k-mesh, 4 steps): 15 s on 16 vCPUs (AMD EPYC).", "r²SCAN+rVV10 single point with band energies, 2 runs (22 atoms, 3×3×3 k-mesh): 13 s (bands at 13 k-points) and 18 s (bands at 27 k-points) on 16 vCPUs (AMD EPYC).", "r²SCAN+rVV10+SOC single point with band energies (22 atoms, 3×3×3 k-mesh, bands at 6 k-points): 37 s on 16 vCPUs (AMD EPYC).", "Together these used 30 vCPU-minutes."]}}